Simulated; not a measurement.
{"formula": "LaP3O9", "space_group": "Cc", "property": "point defect", "of": {"defect": "La vacancy"}, "method": {"name": "r²SCAN supercell at one k-point, searched from several starting structures in PBEsol, corrected for its size, and set against HSE06's band edges", "program": "VASP 6.6.1, with our DFT code for the band edges and the permittivity, and pydefect 0.10.1 for the correction"}, "notes": ["Charges from +1 to −3 were calculated, in a supercell of 78 atoms whose images lie 10.4 Å apart. There, at one mean-value k-point, away from Γ, VASP relaxed 24 defect structures with PBEsol, and then, with r²SCAN, the best at each charge that the defect held. A relaxation stops, often at its first step in the second functional, once it is predicted to gain under 4 meV more in the first or 8 meV in the second, and that gain is counted. One that runs out of steps may have up to 50 meV left. The size correction (after Kumagai and Oba) uses a static permittivity of 6.0 to 6.1 by axis.", "The remaining notes are on the crystal's structure and ground state.", "The gap in r²SCAN is typically 20 to 30% too narrow, by our tests."], "caution": "Some of these results are doubtful; see the notes after them.", "structure": {"cell": {"a": 14.829, "b": 6.913, "c": 10.387, "beta": 127.85}, "sites": [["La", "4a", 0, 0.2304, 0], ["P", "4a", 0.1585, 0.4086, 0.8389], ["P", "4a", 0.2568, 0.0953, 0.7739], ["P", "4a", 0.339, 0.3943, 0.6543], ["O", "4a", 0.0865, 0.3095, 0.8738], ["O", "4a", 0.1014, 0.4971, 0.6753], ["O", "4a", 0.1375, 0.0297, 0.645], ["O", "4a", 0.2302, 0.4242, 0.4688], ["O", "4a", 0.258, 0.2649, 0.8799], ["O", "4a", 0.3055, 0.1943, 0.6891], ["O", "4a", 0.3426, 0.0503, 0.3896], ["O", "4a", 0.3483, 0.4498, 0.2611], ["O", "4a", 0.4408, 0.3606, 0.6605]], "relaxed_in": "r²SCAN", "starting_structure": "a guess, made by putting other elements into another crystal's structure, and relaxing or resizing it with learned potentials"}, "values": {"stable_charges": null, "transition_levels": null, "formation_energy_with_fermi_level_at_valence_band_top_eV": null, "formation_energy_with_fermi_level_in_mid_gap_eV": null}, "ground_state": {"method": "r²SCAN", "program": "our DFT code", "energy_above_hull_meV_per_atom": 28, "magnetic_order": "none"}, "notes_on_the_results": {"notes": ["The band edges are HSE06's, by our DFT code, 7.5 eV apart. Aligned by the mean electrostatic potential, HSE06's valence-band top lies 0.83 eV below r²SCAN's, and its conduction-band bottom 0.55 eV above r²SCAN's, whose gap is 6.09 eV with the supercell's settings. Unless it is said below, a deep level stays put while those edges move, so its depth changes by that edge's shift.", "The defect's levels aren't settled, since at a charge of −1 and −3 the whole cell rearranged. Started from the same rearrangement, the perfect supercell falls by 0.16 eV in PBEsol, so at the search's rough settings the crystal itself isn't stable.", "These further numbers aren't settled. States at a charge of −1 and −3 aren't counted, since the whole cell rearranged. If they are counted, then by r²SCAN's own states, at −1 and −3, (−1/−3) lies 2.21 eV above the valence-band top. A rearranged cell's energy may include the 0.16 eV that the perfect supercell gains too. The formation energy in mid-gap is then 2.01 eV, under the conditions of growth that favour the defect most.", "The remaining notes are on the crystal's structure and ground state.", "The crystal lies 28 meV per atom above another structure of this formula, a measured one (COD 1530369) in space group C222_1."], "on_the_method": {"known_error": "This sort of defect wasn't checked systematically, but donors' levels deeper than 0.1 eV were 0.4 eV from measured ones on average, and anion vacancies' 0.6 eV; formation energies were 0.5 eV off for Schottky and Frenkel pairs, nearly all in halides, and a like calculation of neutral oxygen vacancies was 0.8 eV off."}}, "run_times": {"this_property": ["Our DFT code, r²SCAN single point (26 atoms, 24 k-points): 25 s on 4 vCPUs (Intel Xeon).", "Our DFT code, HSE06 single point with band energies (26 atoms, 16 k-points, bands at 2 k-points): 1.7 min on 16 vCPUs (AMD EPYC).", "Our DFT code, r²SCAN single point with band energies (26 atoms, 45 k-points, bands at 4 k-points): 10 s on 16 vCPUs (AMD EPYC).", "Our DFT code, r²SCAN DFPT Γ-point phonons, permittivity and Born charges with their ground state (26 atoms, 24 k-points, further k-points of its own for the field's response): 53 s on 16 vCPUs (AMD EPYC).", "pydefect, finite-size charge corrections, 18 runs: 2 to 3 s each on 4 vCPUs, summing to 38 s.", "Its runs, timed or not, include those on the perfect crystal, and any on an element, but not those behind its hull of competing phases."]}}